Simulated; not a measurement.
{"formula": "CoFeV4O12", "space_group": "P1", "property": "orbital make-up of the electronic states", "method": {"name": "r²SCAN+U (U = 2.3 eV on Co, 2.5 eV on Fe and 1 eV on V), with Löwdin's projections of the states", "program": "our DFT code", "known_error": "In our tests on eleven compounds of Cr to Ni, VASP's U, which acts on other orbitals than our DFT code's, gave the d states 1 to 9 points more of the valence edge, in one made the lowest empty state another band's, and moved the d states' centre up by up to 0.4 eV and the anion's p down by up to 0.6 in the five where those were compared, while another choice of orbitals often changes a share by 10 to 60% of itself."}, "notes": ["Our DFT code projects the states on free atoms' orbitals, made orthogonal by Löwdin's method, and our own script averages over energy, so counts and shares are approximate.", "A shell's centre is the mean energy of the middle 80% of its filled states, over all its element's atoms, and its marks are the means around their 10% and 90% points. Its count includes its share of the bonds, so a formally empty shell has one too.", "What a shell has below the lowest energy that is counted, as in the 2s bands of N, O and F, is left out, so its count can be short.", "Energies are from the valence-band top, and states are counted down to −12 eV. A shell may have gaps between its marks, so its centre is a mean and needn't be a level. Weight in a distant band can pull a mark far out, and the centre too.", "The U lowers the filled states of the shell that it acts on and raises the empty ones, so these figures depend on its size.", "The shares of the highest filled and the lowest empty state are means over any states that are degenerate with them. Those within 0.3 eV can differ, since a flatter band nearby can outweigh that state.", "The rest of the states lies in shells that aren't named, such as most elements' outer s, or in no orbital, as between the atoms. Most metals' empty p shells aren't projected on, so their neighbours' counts and shares take in part of that weight.", "The remaining notes are on the crystal's structure and ground state.", "In our tests on oxides, the gap in r²SCAN with a U missed measured ones by 0.5 eV on average, and was about as often too wide as too narrow.", "r²SCAN+U can choose the wrong magnetic order, or give one to a crystal that really has none.", "With a U, an order of the d orbitals can distort a crystal far more than it really does."], "caution": "The crystal's structure or ground state is in some doubt; see the notes after the results.", "structure": {"cell": {"a": 5.796, "b": 6.7, "c": 6.727, "alpha": 84.06, "beta": 74.82, "gamma": 74.68}, "sites": [["Co", "1a", 0, 0, 0], ["Fe", "1a", 0.5003, 0.83, 0.1713], ["V", "1a", 0.0098, 0.5256, 0.8788], ["V", "1a", 0.4928, 0.3009, 0.2959], ["V", "1a", 0.5076, 0.708, 0.6994], ["V", "1a", 0.992, 0.1189, 0.4756], ["O", "1a", 0.0297, 0.2962, 0.9973], ["O", "1a", 0.1027, 0.951, 0.2836], ["O", "1a", 0.1973, 0.2813, 0.4395], ["O", "1a", 0.3052, 0.5446, 0.7326], ["O", "1a", 0.3907, 0.8798, 0.8894], ["O", "1a", 0.4723, 0.5317, 0.1805], ["O", "1a", 0.5294, 0.8239, 0.4699], ["O", "1a", 0.6106, 0.1106, 0.1239], ["O", "1a", 0.6951, 0.266, 0.459], ["O", "1a", 0.8032, 0.5608, 0.7187], ["O", "1a", 0.8967, 0.7175, 0.0474], ["O", "1a", 0.9759, 0.9993, 0.7034]], "relaxed_in": "r²SCAN+U (U = 2.3 eV on Co, 2.5 eV on Fe and 1 eV on V)", "starting_structure": "a calculated one from the Materials Project"}, "values": {"filled_shells": {"Co 3d": {"electrons_per_atom": 7.1, "centre_eV": -3.6, "lower_mark_eV": -6.3, "upper_mark_eV": -1.4}, "Fe 3d": {"electrons_per_atom": 6.1, "centre_eV": -3.57, "lower_mark_eV": -6.1, "upper_mark_eV": -0.4}, "V 3d": {"electrons_per_atom": 2.9, "centre_eV": -5.07, "lower_mark_eV": -6.3, "upper_mark_eV": -3.0}, "O 2p": {"electrons_per_atom": 4.8, "centre_eV": -4.17, "lower_mark_eV": -6.1, "upper_mark_eV": -2.3}}, "shares_within_0.3_eV_of_the_valence_band_top_percent": {"Fe 3d": 85, "O 2p": 7, "V 3d": 7, "the rest": 1}, "shares_within_0.3_eV_of_the_conduction_band_bottom_percent": {"V 3d": 73, "O 2p": 19, "Co 3d": 2, "Fe 3d": 1, "the rest": 4}, "shares_of_the_highest_filled_state_percent": {"Fe 3d": 85, "O 2p": 9, "V 3d": 6, "the rest": 1}, "shares_of_the_lowest_empty_state_percent": {"V 3d": 77, "O 2p": 19, "the rest": 3}, "other_spins_edge_below_the_valence_band_top_eV": 1.32, "other_spins_edge_above_the_conduction_band_bottom_eV": 0.05, "top_and_bottom_have_opposite_spins": true}, "ground_state": {"method": "r²SCAN+U", "program": "our DFT code", "energy_above_hull_meV_per_atom": 11, "magnetic_order": "ferromagnetic", "kind_of_order_is_decided_in_this_method": false}, "notes_on_the_results": {"notes": ["The remaining notes are on the crystal's structure and ground state.", "The crystal's structure is within 0.1 Å of space group C2.", "The crystal's relaxation began in space group C2 with 18 atoms in the primitive cell, and didn't keep that symmetry.", "The magnetic order is undecided, since the lowest states are too close to rank with confidence.", "The gap depends on the order: in r²SCAN+U and on the same k-points, another state, with opposed spins and no net moment, has a gap that is 0.05 eV wider.", "The electrons with a U may settle in several states, and this is the lowest that a search found in this cell."]}, "run_times": {"this_property": ["Our DFT code, r²SCAN+U single point with density of states (18 atoms, 80 k-points, 810-point k-mesh for the density of states, spin-polarised): 3.5 min on 16 vCPUs (AMD EPYC)."]}}